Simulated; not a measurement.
{"formula": "Bi6NbO12", "space_group": "R-3", "property": "surface energy and work function", "of": {"face": "(0 0 0 1)", "termination": "3 O, with 3 O at 0.63 Å and Bi6Nb at 1.11 Å beneath it as cut"}, "method": {"name": "r²SCAN on a slab", "program": "dft"}, "notes": ["The cut breaks 13.0 Bi–O (2.18 to 2.66 Å) bonds per nm², for the two new faces together.", "The slab is bare and stoichiometric. A learned potential (PET-OMat) chose its cut and starting positions, from which r²SCAN relaxed it.", "The values leave out spin–orbit coupling."], "caution": "Some of these results are doubtful; see the notes after them.", "values": {"surface_energy_J_per_m2": null, "work_function_eV": null}, "structure": {"cell": {"a": 10.321, "c": 9.462}, "sites": [["Bi", "18f", 0.0465, 0.2418, 0.6627], ["Nb", "3a", 0, 0, 0], ["O", "18f", 0.0412, 0.1772, 0.8824], ["O", "18f", 0.039, 0.2021, 0.3845]], "relaxed_in": "r²SCAN", "starting_structure": "a calculated one from the Alexandria database", "slab": {"atoms": 76, "thickness_A": 12.6, "surface_cell": {"a": 10.32, "b": 10.32, "gamma": 60.0}}}, "ground_state": {"method": "r²SCAN", "program": "dft", "energy_above_hull_meV_per_atom": 47, "magnetic_order": "none"}, "notes_on_the_results": {"notes": ["More than 3.5 Å below the face, neighbouring atoms move 0.8 Å against each other as the slab relaxes, so it may no longer be a piece of this crystal. So its figures are unreliable, and none is given as a value.", "The remaining notes are on the crystal's structure and ground state.", "The ground state's Fermi level lies about 0.2 eV below a gap of about 3.1 eV, with 1 hole between them for every 19 atoms."], "on_the_method": {"known_error": "None applies, since it gives no value."}}, "run_times": {"this_property": ["The learned potential PET-OMat, first guess at the structure, which DFT may not use (19 atoms): 11 s on 4 vCPUs (AMD EPYC).", "The learned potential PET-OMat, screening and relaxations of candidate slabs, 5 runs: from 16 s (at most 112 atoms) to 6.5 min (at most 112 atoms, 12 faces) on 16 vCPUs, summing to 13 min.", "r²SCAN relaxation in a fixed cell, 3 runs (cell with vacuum): from 54 s (76 atoms, 16 k-points, 8 steps) to 10 min (114 atoms, 12 k-points, 14 steps) on 16 vCPUs (AMD EPYC), summing to 12 min.", "r²SCAN single point, 6 runs: from 39 s (76 atoms, 36 k-points, cell with vacuum) to 3.5 min (114 atoms, 27 k-points, cell with vacuum) on 16 vCPUs (AMD EPYC), summing to 8.4 min.", "Together these used 8.9 vCPU-hours.", "These runs were for 3 cuts of its faces together."]}}